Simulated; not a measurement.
{"formula": "AlAs", "space_group": "F-43m", "property": "a calculation that gave no result", "of": {"calculation": "a search for hops corrected by DFT", "settings": {"ion": "As", "by": "vacancy", "directions": 1}}, "method": {"name": "a search for hops corrected by DFT, for the crystal as relaxed in r²SCAN", "program": "UPET 0.3.1, and the DFT code"}, "notes": ["The remaining notes are on the crystal's structure and ground state.", "The gap in r²SCAN is typically 20 to 30% too narrow, by our tests."], "structure": {"cell": {"a": 5.678}, "sites": [["Al", "4a", 0, 0, 0], ["As", "4c", 0.25, 0.25, 0.25]], "relaxed_in": "r²SCAN", "starting_structure": "a measured one from the Crystallography Open Database"}, "ground_state": {"method": "r²SCAN", "program": "dft", "energy_above_hull_meV_per_atom": 0, "magnetic_order": "none"}, "notes_on_the_results": {"notes": ["No barrier is given for As by vacancies, since DFT didn't settle the saddle in 10 steps from the learned potential's structure. The search ran in the learned potential PET-MAD, in a supercell of 54 atoms that repeats every 12.0 Å, with the crystal's lattice held. The vacancy is made by removing As³⁻, against a uniform background charge. A real vacancy may take a lower charge than that. Energies are counted from the vacancy's lowest form, and the potential's values, with the same correction for the cell's size, are in brackets. Those come from structures that the potential relaxed and DFT didn't. The hop calculated in r²SCAN is one of 4.02 Å along ⟨110⟩, with its saddle at 2.88 eV (2.27). DFT's steps broke off before they had settled the saddle at 2.88 eV, so that energy is only the last step's, and is no result. The potential's own energies, on structures that it relaxed and DFT didn't, give 2.27 eV. Taken as they stand, DFT's give a path in all three directions at 2.88 eV, which includes +0.10 eV for the cell's size, from structures that the potential relaxed and DFT didn't. That figure comes from a run that broke down, so it is no result. In the supercell the potential has 2.17 eV for the saddle that limits its own easiest path, and on the same structures, with no atom moved, a second potential, PET-OMat, has 1.99 eV."]}, "run_times": {"this_calculation": ["The learned potential PET-MAD, relaxations and nudged elastic bands for a vacancy's hops (53 atoms, at least 1 path, minima and saddles relaxed again with 323 atoms): 3.2 min on 16 vCPUs (AMD EPYC).", "The learned potential PET-MAD, finite-difference Hessian to precondition DFT's steps, 2 runs (53 atoms): 51 to 54 s each on 4 vCPUs (AMD EPYC).", "r²SCAN single point, 21 runs (53 atoms, 1 k-point, charged cell): 18 to 64 s each on 4 vCPUs (AMD EPYC), summing to 8.7 min.", "Together these used 93 vCPU-minutes."]}}